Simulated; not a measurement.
{"formula": "SrCr3O(PO4)3", "space_group": "P2_1/m", "property": "magnetic ground state among collinear orders", "method": {"name": "r²SCAN+U (U = 1 eV on Cr)", "program": "dft", "known_error": "On oxides and halides with a U in our tests, it told rightly whether a magnet has a net moment or is an antiferromagnet in 158 of 184, missed measured ordered moments by 0.3 μB on average, and gave an order to 10 of 11 that really have none. Its competing phases and elements may have used any of our builds. Put on one zero, their energies agreed within 0.13 meV per atom in nine of ten, but about one magnetic run in fifty ended in another state."}, "notes": ["The moments are spins alone, and a site's is that within a sphere whose radius is about 0.4 of its atom's shortest bond.", "A label such as Cr1 counts that element's sites, in the structure's order.", "In our tests on oxides, the gap in r²SCAN with a U missed measured ones by 0.5 eV on average, and was about as often too wide as too narrow."], "caution": "Some of these results are doubtful; see the notes after them.", "structure": {"cell": {"a": 7.435, "b": 6.323, "c": 10.377, "beta": 100.77}, "sites": [["Sr", "2e", 0.321, 0.25, 0.795], ["Cr", "2a", 0, 0, 0], ["Cr", "2e", 0.3584, 0.25, 0.1977], ["Cr", "2e", 0.7736, 0.25, 0.4425], ["P", "2e", 0.207, 0.25, 0.4759], ["P", "2e", 0.6868, 0.25, 0.1125], ["P", "2e", 0.7456, 0.25, 0.7648], ["O", "2e", 0.0091, 0.25, 0.4], ["O", "2e", 0.1211, 0.25, 0.0957], ["O", "2e", 0.3396, 0.25, 0.3815], ["O", "2e", 0.4885, 0.25, 0.038], ["O", "2e", 0.6503, 0.25, 0.2566], ["O", "2e", 0.8061, 0.25, 0.633], ["O", "2e", 0.9244, 0.25, 0.8735], ["O", "4f", 0.2085, 0.5507, 0.9105], ["O", "4f", 0.2454, 0.0589, 0.5706], ["O", "4f", 0.3724, 0.5609, 0.2114]], "relaxed_in": "r²SCAN+U (U = 1 eV on Cr)", "starting_structure": "a guess, made by putting other elements into a known structure and scaling its cell"}, "values": {"magnetic_order": "ferrimagnetic", "kind_of_order_is_decided_in_this_method": false, "net_moment_μB_per_formula_unit": 3.0, "magnetisation_T": 0.15, "site_moments_μB": {"Cr1": 2.45, "Cr2": [2.36, -2.36], "Cr3": [2.36, -2.36], "O2": [0.03, -0.03]}, "list_of_orders": [{"order": "spins opposed in none of the Cr1–Cr1 pairs at 3.16 Å, all of the Cr1–Cr2 pairs at 3.43 Å, all of the Cr2–Cr3 pairs at 3.61 Å and all of the Cr3–Cr3 pairs at 4.61 Å", "energy_meV_per_magnetic_atom": -1.2}, {"order": "the ground state's order (spins opposed in none of the Cr1–Cr1 pairs at 3.16 Å, half of the Cr1–Cr2 pairs at 3.43 Å, none of the Cr2–Cr3 pairs at 3.61 Å and all of the Cr3–Cr3 pairs at 4.61 Å)", "energy_meV_per_magnetic_atom": -0.9}, {"order": "spins opposed in none of the Cr1–Cr1 pairs at 3.16 Å, none of the Cr1–Cr2 pairs at 3.43 Å, none of the Cr2–Cr3 pairs at 3.61 Å and all of the Cr3–Cr3 pairs at 4.61 Å", "energy_meV_per_magnetic_atom": -0.7}, {"order": "parallel spins", "energy_meV_per_magnetic_atom": 0}, {"order": "spins opposed in all of the Cr1–Cr1 pairs at 3.16 Å, half of the Cr1–Cr2 pairs at 3.43 Å, none of the Cr2–Cr3 pairs at 3.61 Å and all of the Cr3–Cr3 pairs at 4.61 Å", "energy_meV_per_magnetic_atom": 1.8}]}, "ground_state": {"method": "r²SCAN+U", "program": "dft", "energy_above_hull_meV_per_atom": 15}, "notes_on_the_results": {"notes": ["By their coarse meshes of k-points, the list's energies can be several meV off.", "The magnetic order is undecided, since the lowest states are too close to rank with confidence. One of them has opposed spins and no net moment, and the values are for another. Spins are parallel out to 3.16 Å, and opposed in half of the Cr1–Cr2 pairs at 3.43 Å and in none of the Cr2–Cr3 pairs at 3.61 Å.", "No state is clearly lower than this one, of those found from 38 collinear starts. The list's distances and energies, per Cr, are from rougher runs with fewer k-points, on the structure relaxed from parallel spins. With the full k-points, and relaxed only where that promised a gain, this state lies 0.9 meV per Cr below parallel spins. Relaxing this order promised next to no gain, so its structure is the one to which the parallel start relaxed. The gap depends on the order: in r²SCAN+U and on the same k-points, another state, with opposed spins and no net moment, has a gap that is 0.52 eV wider. In the rougher runs, an opposed order at −0.2 meV per Cr has a gap in r²SCAN+U that is 0.72 eV wider than parallel spins'. The list leaves out further states, from −0.7 up."]}}